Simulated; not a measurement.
{"formula": "Cs3As", "space_group": "P6_3cm", "property": "relaxed structure and ground state", "method": {"name": "optB88-vdW", "program": "VASP 6.6.1", "in_general": "The crystal is relaxed with density functional theory in VASP, a plane-wave PAW code, using optB88-vdW, a nonlocal van der Waals functional, with spin. DFT starts from a learned potential's guess (PET-MAD or PET-OMat) where that lies near the starting structure, and from the starting structure too where the guess goes far. A few collinear magnetic orders are tried wherever a moment survives, and the relaxation keeps the starting symmetry unless such an order lowers it. All this is at 0 K, for perfectly ordered crystals, without zero-point energy, spin–orbit coupling or a Hubbard U. VASP gives the energies, forces and stresses, and our own optimiser moves the atoms and the cell, with the stress corrected for the finite cutoff."}, "structure": {"cell": {"a": 10.734, "c": 11.164}, "sites": [["Cs", "2a", 0, 0, 0], ["Cs", "4b", "1/3", "2/3", 0.1485], ["Cs", "6c", 0.2869, 0, 0.2525], ["Cs", "6c", 0.3732, 0, 0.9217], ["As", "6c", 0.3265, 0, 0.5862]], "relaxed_in": "optB88-vdW", "starting_structure": "a measured one from the Crystallography Open Database", "before_relaxation": {"space_group": "P6_3cm", "cell": {"a": 10.783, "c": 11.147}, "sites": [["Cs", "2a", 0, 0, 0], ["Cs", "4b", "1/3", "2/3", 0.1258], ["Cs", "6c", 0.2957, 0, 0.2427], ["Cs", "6c", 0.3669, 0, 0.9112], ["As", "6c", 0.3284, 0, 0.5773]]}}, "values": {"volume_Å3_per_atom": 46.42, "density_g_per_cm3": 4.24, "formation_energy_eV_per_atom": -0.42, "band_gap_eV": 0.0, "magnetic_order": "none"}, "measured": ["Measured at an unlisted temperature: a = 10.783 Å and c = 11.147 Å (Hirt and Deiseroth, Zeitschrift für Kristallographie - New Crystal Structures 218, 6, 2003; COD 8100296). The relaxed volume is 0.8% smaller. In the measured cell, the relaxed fractional coordinates put every atom within 0.13 Å of its measured place."], "notes_on_the_results": {"notes": ["Relaxed Cs₃As: space group P6_3cm, 24 atoms in the primitive cell, 46.42 Å³ per atom, 4.24 g/cm³", "Neighbours: Cs1 has 3 As at 3.63 Å [CsAs₃, with angles of 113°]. Cs2 has 3 As at 3.68 Å [CsAs₃, with angles of 117°]. Cs3 has 3 As (1 at 3.75 and 2 at 3.80 Å) and 1 Cs at 3.81 Å [CsAs₃, with angles of 106 and 122°; 1 more As at 4.55 Å]. Cs4 has 4 As (1 at 3.71, 1 at 3.78 and 2 at 4.20 Å) and 7 Cs at 3.81 to 4.23 Å [CsAs₄ tetrahedron, uneven bonds, angles 92 to 127°]. As has 10 Cs at 3.63 to 4.20 Å.", "Formation energy: −0.420 eV per atom, from bcc Cs (space group Im-3m) and grey As (space group R-3m).", "Magnetism: no moments survive from a start with parallel spins.", "Band gap (optB88-vdW): none, or under 0.05 eV, as the valence and conduction bands touch or nearly do. They are at most 0.03 eV apart, and the search goes no further. The density of states at the Fermi level, averaged over about 0.1 eV, is 0.04 per eV per atom."]}, "run_times": {"this_calculation": ["VASP, optB88-vdW single point (24 atoms, 2×2×2 k-mesh, spin-polarised, light settings): 3.5 min on 32 vCPUs (AMD EPYC).", "The learned potential PET-OMat, finite-difference Hessian to precondition DFT's relaxation, 2 runs (24 atoms): 9 to 11 s each on 4 vCPUs (AMD EPYC).", "VASP, optB88-vdW relaxation, 2 runs (24 atoms): 15 min (4×4×4 k-mesh, 3 steps) and 18 min (3×3×3 k-mesh, 6 steps) on 32 vCPUs (Intel Xeon).", "VASP, optB88-vdW single point with band energies (24 atoms, 4×4×4 k-mesh, bands at 106 k-points): 23 min on 32 vCPUs (AMD EPYC).", "Together these used 32 vCPU-hours."]}}